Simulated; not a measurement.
{"material": "amorphous SiO₂/largely crystalline HfO₂ with an oxide layer of 75% Dy and 25% Ti", "family": "dipole layers between amorphous silica and largely crystalline hafnia", "design": {"dopant": "Dy", "codopant": "Ti", "share": 25}, "added_cations_1e14_per_cm2": {"Dy": 5.44, "Ti": 1.81}, "method": "Learned potentials made this structure. NEP89 quenched the two films, and PET-MAD relaxed them, and then, with every mass set to 25 u, melted the middle of the stack at 5000 K, held it at 3200 K for 4.5 ps, cooled it to 1400 K in 9 ps and then to 100 K, and relaxed it. r²SCAN in our DFT code at 500 eV (PAW, Γ point, dipole correction) then relaxed it for up to 12 steps, towards 0.12 eV/Å. Atoms tagged 0 stayed where the potentials put them, and those tagged 2 moved as one body. The undoped stacks' and crystalline oxides' values were calculated beforehand in our DFT code, with the same PAW files. A threshold shift is the vacuum step of a blank, which is the same stack with a layer of HfO₂, less this stack's. The learned potential is poor for open 4f shells, so it melted Y in place of Dy, and only the DFT relaxation tells the two apart. There Dy is trivalent, with its 4f electrons held in the core, so their levels are left out of the gap.", "check_against_measurements": "This method missed its check: for six elements, differences between mean shifts were 0.32 V off, where 0.25 was allowed and predicting no change gives 0.44. That supports a large change's direction, and not its size. The other quantities are unchecked. Measured with Dy alone, in other stacks: about −0.25 V from a 1 nm cap, of which an unknown share reached the interface (Van Elshocht et al., Journal of Vacuum Science and Technology B 27, 209, 2009). Measured with Ti alone, in other stacks: about +0.25 V for 1 nm of its oxide (Maeng et al., Applied Physics Letters 96, 082905, 2010).", "limits": "There is no silicon channel, gate metal or fixed charge, and the layer was put at the interface by hand. The potentials have no explicit long-range electrostatics. PET-MAD's energies favour large dipoles more than r²SCAN's do, so it probably exaggerates differences between layers. The slab's free faces can set its gap. The melt's height is fixed by an assumed volume for each oxide, which the added thickness mostly repeats.", "note": "This is one small glass. Its step scatters from glass to glass by 0.6 to 1.2 V, depending on the layer, so only the mean of many is a prediction. A state's shares are as our DFT code divides it among the atoms, and another division would give other shares.", "caution": "Some of these results are doubtful; see the notes after them.", "zero_of_the_shifts": "The blank only adds HfO₂ to HfO₂, which should shift nothing, yet its vacuum step lies 0.26 ± 0.05 V from that of the stack with no layer, for an unknown cause. So the zero of these shifts is unsure by about that much, and those from the blank were mostly more negative than the measured ones. This layer's mean shift is negative from the blank and positive from the stack with no layer, so the calculation doesn't show which way it moves a threshold.", "threshold_shift_of_all_cells_V": {"mean": -0.188, "standard_error": 0.069, "cells": 127, "mean_from_the_stack_with_no_layer": 0.077}, "r2SCAN": {"vacuum_step_hafnia_less_silica_eV": -0.476, "slab_gap_eV": 3.096, "highest_filled_state_shares": {"O": 0.95, "Si": 0.0, "Hf": 0.05, "Ti": 0.0, "Dy": 0.0}, "lowest_empty_state_shares": {"O": 0.2, "Si": 0.01, "Hf": 0.02, "Ti": 0.76, "Dy": 0.01}, "threshold_shift_V": -0.695, "largest_force_left_eV_per_angstrom": 0.566, "dopants": {"Dy": {"effective_coordination_number": 5.51, "oxygen_bond_angstrom": 2.266, "share_of_its_oxygens_on_Si": 0.62, "share_of_its_oxygens_on_Hf": 0.38}, "Ti": {"effective_coordination_number": 4.68, "oxygen_bond_angstrom": 1.903, "share_of_its_oxygens_on_Si": 0.33, "share_of_its_oxygens_on_Hf": 0.56}}, "Si_O_Si_bridges": 40, "oxygens_on_one_Si": 16, "O_O_bonds": 0}, "structure_from_the_learned_potentials": {"cell_angstrom": [10.5, 10.5, 29.0], "elements": "O O O O O Si Si O O O O O O O Si O O Si O O O Si Si Si Si O O Si O O O Si O Si O O O O O O O Si O O O Si O Si O O Si Si O O Si O Si O O Si Si O O O Si O Si O O Si O Si Hf Hf Hf Hf Hf O O O O Hf O O Hf O Hf Hf Hf O O O O Hf O Hf O O O O O O O O O O O O O O O Hf Hf O Hf O Hf O O O Hf O Hf O O O O Hf O Hf O Hf Hf Hf O O O O O O O O O Hf O O O Ti Ti O O Dy O O Dy O O Dy Dy O Dy O Dy O O", "tags": "111011110011111000011110100010110000011011011000010000010010110001100001212121212122212122111222111222212211211212212212111122111111212212212211111111111111111111111", "positions_angstrom": [[1.676, 10.429, 12.665], [2.126, 7.174, 10.355], [2.106, 4.635, 10.127], [6.349, 4.383, 5.827], [6.696, 9.019, 9.228], [7.974, 8.553, 15.837], [1.924, 5.783, 11.302], [8.241, 7.196, 11.704], [3.03, 7.819, 6.18], [0.044, 4.913, 8.558], [0.192, 0.153, 10.186], [8.106, 2.814, 12.395], [9.099, 3.338, 9.989], [2.124, 7.95, 13.18], [2.756, 9.232, 12.461], [4.617, 9.996, 6.348], [5.6, 1.878, 5.834], [1.66, 4.864, 8.614], [2.139, 3.711, 7.582], [3.097, 5.519, 12.361], [5.636, 7.194, 11.723], [7.767, 3.458, 10.919], [2.419, 8.49, 9.487], [7.954, 4.515, 6.092], [6.9, 6.441, 11.059], [3.749, 8.804, 8.529], [10.024, 2.492, 7.513], [2.183, 3.877, 5.961], [6.666, 2.718, 10.0], [4.959, 3.397, 7.907], [9.906, 9.305, 12.283], [9.364, 2.401, 13.328], [3.728, 3.622, 5.531], [8.817, 10.15, 6.228], [9.662, 0.844, 5.496], [1.021, 2.878, 5.366], [1.15, 9.013, 8.526], [5.187, 0.821, 12.07], [6.66, 6.453, 9.443], [2.187, 6.271, 8.019], [0.493, 5.886, 12.003], [4.305, 2.16, 11.773], [5.723, 0.973, 8.306], [9.231, 8.629, 9.914], [2.962, 9.41, 10.785], [6.803, 7.678, 8.379], [1.872, 5.429, 5.552], [10.202, 9.527, 9.01], [5.679, 7.827, 7.21], [2.888, 2.257, 12.473], [5.149, 3.364, 6.279], [10.038, 2.383, 5.886], [9.385, 9.998, 7.729], [8.171, 4.303, 7.707], [5.798, 0.552, 6.724], [4.169, 2.218, 10.133], [9.48, 3.697, 8.455], [8.848, 3.365, 5.346], [10.408, 1.6, 12.375], [4.233, 8.568, 7.015], [8.582, 8.753, 11.411], [7.247, 4.906, 11.366], [7.244, 10.468, 6.345], [8.555, 5.945, 5.575], [9.135, 7.288, 6.294], [5.215, 3.402, 12.389], [5.382, 2.375, 9.086], [8.223, 7.359, 7.653], [0.26, 7.228, 6.472], [1.817, 6.752, 6.508], [8.934, 8.699, 5.493], [0.293, 0.139, 11.81], [0.862, 1.336, 23.218], [7.547, 3.361, 18.256], [3.457, 3.086, 22.133], [2.306, 10.165, 17.305], [8.705, 6.586, 22.11], [8.77, 3.065, 19.942], [2.34, 4.834, 21.838], [8.803, 6.681, 19.95], [7.585, 4.836, 21.825], [2.286, 2.888, 18.268], [4.828, 3.09, 23.607], [7.27, 10.08, 23.643], [6.122, 1.334, 23.229], [1.174, 0.822, 18.486], [3.458, 6.587, 22.131], [4.673, 1.502, 16.146], [8.703, 10.085, 22.109], [2.014, 3.083, 23.654], [9.191, 4.72, 17.876], [3.926, 6.494, 19.99], [1.149, 3.325, 16.53], [6.122, 4.835, 23.227], [10.072, 3.085, 23.585], [0.866, 4.833, 23.22], [3.69, 10.168, 20.043], [4.3, 9.107, 12.952], [4.768, 10.221, 15.563], [4.867, 1.342, 21.648], [4.867, 8.336, 21.646], [7.271, 6.586, 23.641], [2.013, 6.586, 23.647], [6.097, 2.957, 19.702], [7.586, 8.335, 21.822], [10.114, 1.339, 21.628], [8.121, 3.436, 16.034], [8.917, 1.623, 17.699], [10.115, 8.34, 21.63], [6.515, 7.909, 15.451], [3.536, 2.999, 20.013], [6.124, 8.333, 23.225], [10.239, 5.16, 19.501], [7.27, 3.087, 23.643], [0.866, 8.337, 23.218], [7.633, 10.167, 15.729], [3.455, 10.089, 22.13], [4.826, 10.089, 23.602], [5.72, 5.274, 14.586], [2.011, 10.086, 23.651], [4.584, 8.379, 19.513], [6.215, 4.863, 18.039], [5.174, 1.123, 19.578], [1.088, 6.149, 18.52], [10.073, 6.587, 23.584], [4.826, 6.587, 23.606], [1.197, 8.781, 16.477], [7.883, 8.424, 19.22], [6.146, 7.502, 18.609], [1.908, 6.993, 16.883], [6.354, 1.799, 17.379], [4.743, 4.615, 19.481], [8.703, 3.086, 22.11], [9.954, 1.374, 19.44], [2.339, 1.338, 21.835], [10.114, 4.834, 21.632], [8.934, 10.143, 19.904], [2.341, 8.339, 21.837], [4.865, 4.84, 21.647], [0.734, 3.292, 19.407], [10.07, 10.091, 23.584], [7.586, 1.335, 21.832], [2.504, 1.009, 15.842], [10.056, 4.328, 16.051], [6.212, 9.891, 19.462], [8.467, 8.335, 17.38], [7.341, 9.661, 11.894], [7.942, 1.502, 16.048], [5.6, 3.556, 14.115], [9.022, 8.077, 14.747], [6.306, 1.854, 14.762], [6.137, 10.186, 13.911], [10.267, 3.548, 14.08], [8.976, 1.383, 14.5], [4.237, 6.787, 13.522], [3.487, 4.448, 17.91], [3.318, 8.427, 17.92], [5.508, 6.411, 16.613], [5.374, 9.475, 10.77], [0.51, 6.043, 15.58], [1.924, 2.45, 14.301], [3.516, 6.668, 15.736], [0.103, 7.223, 13.633], [3.804, 1.312, 18.011], [4.024, 3.08, 14.959]]}, "structure_after_r2SCAN": {"cell_angstrom": [10.5, 10.5, 29.0], "elements": "O O O O O Si Si O O O O O O O Si O O Si O O O Si Si Si Si O O Si O O O Si O Si O O O O O O O Si O O O Si O Si O O Si Si O O Si O Si O O Si Si O O O Si O Si O O Si O Si Hf Hf Hf Hf Hf O O O O Hf O O Hf O Hf Hf Hf O O O O Hf O Hf O O O O O O O O O O O O O O O Hf Hf O Hf O Hf O O O Hf O Hf O O O O Hf O Hf O Hf Hf Hf O O O O O O O O O Hf O O O Ti Ti O O Dy O O Dy O O Dy Dy O Dy O Dy O O", "tags": "111011110011111000011110100010110000011011011000010000010010110001100001212121212122212122111222111222212211211212212212111122111111212212212211111111111111111111111", "positions_angstrom": [[1.537, 10.506, 12.561], [2.32, 7.144, 10.357], [2.094, 4.63, 10.128], [6.349, 4.383, 5.827], [6.704, 8.996, 9.259], [7.723, 8.704, 15.492], [1.735, 5.812, 11.215], [8.086, 7.35, 11.652], [3.03, 7.819, 6.18], [0.044, 4.913, 8.558], [0.168, 0.204, 10.089], [7.986, 2.846, 12.344], [9.061, 3.366, 9.981], [1.907, 7.967, 12.903], [2.564, 9.298, 12.33], [4.617, 9.996, 6.348], [5.6, 1.878, 5.834], [1.66, 4.864, 8.614], [2.139, 3.711, 7.582], [2.606, 5.393, 12.521], [5.474, 7.211, 11.526], [7.707, 3.517, 10.878], [2.412, 8.479, 9.458], [7.954, 4.515, 6.092], [6.822, 6.493, 10.995], [3.749, 8.804, 8.529], [10.024, 2.492, 7.513], [2.183, 3.877, 5.961], [6.627, 2.775, 9.953], [4.959, 3.397, 7.907], [9.681, 9.527, 12.209], [9.391, 2.582, 13.128], [3.728, 3.622, 5.531], [8.817, 10.15, 6.228], [9.662, 0.844, 5.496], [1.021, 2.878, 5.366], [1.15, 9.013, 8.526], [4.993, 0.832, 12.015], [6.644, 6.413, 9.376], [2.187, 6.271, 8.019], [0.231, 6.064, 11.589], [4.26, 2.262, 11.795], [5.723, 0.973, 8.306], [9.204, 8.662, 9.908], [2.825, 9.5, 10.68], [6.803, 7.678, 8.379], [1.872, 5.429, 5.552], [10.202, 9.527, 9.01], [5.679, 7.827, 7.21], [2.878, 2.397, 12.575], [5.149, 3.364, 6.279], [10.038, 2.383, 5.886], [9.385, 9.998, 7.729], [8.171, 4.303, 7.707], [5.798, 0.552, 6.724], [4.115, 2.277, 10.133], [9.48, 3.697, 8.455], [8.848, 3.365, 5.346], [10.306, 1.773, 12.089], [4.233, 8.568, 7.015], [8.384, 8.918, 11.316], [7.258, 4.987, 11.358], [7.244, 10.468, 6.345], [8.555, 5.945, 5.575], [9.135, 7.288, 6.294], [5.264, 3.462, 12.331], [5.337, 2.38, 9.091], [8.223, 7.359, 7.653], [0.26, 7.228, 6.472], [1.817, 6.752, 6.508], [8.934, 8.699, 5.493], [0.181, 0.275, 11.712], [0.514, 1.536, 22.727], [7.162, 3.529, 17.918], [3.109, 3.286, 21.642], [2.188, 10.454, 16.557], [8.357, 6.786, 21.619], [8.453, 3.264, 19.485], [1.992, 5.034, 21.347], [8.46, 6.838, 19.479], [7.237, 5.037, 21.334], [1.94, 2.995, 17.686], [4.479, 3.29, 23.116], [6.922, 10.28, 23.152], [5.774, 1.534, 22.738], [0.884, 0.992, 17.852], [3.11, 6.788, 21.639], [4.425, 1.912, 15.832], [8.355, 10.286, 21.618], [1.666, 3.283, 23.163], [8.738, 4.921, 17.372], [3.553, 6.696, 19.465], [0.682, 3.811, 16.2], [5.774, 5.036, 22.736], [9.724, 3.285, 23.094], [0.518, 5.033, 22.729], [3.393, 10.366, 19.588], [4.1, 9.079, 12.809], [3.989, 10.523, 15.343], [4.519, 1.542, 21.157], [4.519, 8.536, 21.155], [6.923, 6.786, 23.15], [1.664, 6.786, 23.156], [5.743, 3.194, 19.338], [7.238, 8.535, 21.331], [9.766, 1.539, 21.137], [7.594, 3.684, 15.267], [8.623, 1.987, 17.224], [9.767, 8.54, 21.139], [6.165, 8.276, 15.134], [3.142, 3.21, 19.529], [5.775, 8.533, 22.734], [9.882, 5.323, 18.985], [6.922, 3.287, 23.152], [0.518, 8.537, 22.727], [7.531, 10.338, 15.31], [3.107, 10.289, 21.638], [4.478, 10.289, 23.11], [5.768, 5.662, 14.186], [1.663, 10.286, 23.16], [4.239, 8.591, 19.047], [5.866, 5.037, 17.625], [4.901, 1.298, 19.153], [0.681, 6.39, 17.996], [9.725, 6.787, 23.093], [4.478, 6.787, 23.115], [1.09, 9.057, 15.717], [7.562, 8.627, 18.841], [5.822, 7.723, 18.158], [1.645, 7.277, 16.441], [6.08, 1.956, 17.093], [4.326, 4.79, 19.002], [8.355, 3.286, 21.619], [9.724, 1.58, 18.923], [1.991, 1.538, 21.344], [9.766, 5.034, 21.141], [8.62, 10.368, 19.392], [1.993, 8.539, 21.346], [4.517, 5.04, 21.156], [0.387, 3.436, 18.88], [9.722, 10.292, 23.092], [7.238, 1.535, 21.341], [2.309, 2.004, 15.677], [9.654, 4.696, 15.57], [5.908, 10.06, 19.049], [8.198, 8.479, 17.018], [7.119, 9.778, 11.807], [7.75, 1.68, 15.596], [5.952, 3.87, 13.995], [8.667, 8.001, 14.451], [6.064, 1.817, 14.51], [5.73, 10.202, 13.862], [10.155, 3.908, 13.651], [9.14, 1.667, 14.422], [4.051, 6.812, 13.235], [3.169, 4.567, 17.37], [2.934, 8.707, 17.455], [5.285, 6.603, 16.245], [5.234, 9.558, 10.663], [0.319, 6.281, 15.102], [2.089, 3.671, 14.104], [3.289, 6.773, 15.375], [-0.192, 7.397, 13.243], [3.562, 1.493, 17.65], [4.288, 3.674, 14.835]]}, "notes_on_the_results": {"known_limit": "Where our DFT code holds a lanthanide's 4f shell in the core, it uses pslibrary's PAW files with an added f projector. That projector was set by agreement with VASP, so a repeat in VASP isn't wholly independent. "}, "run_times": ["melt and quench of 2 cells with the learned potential PET-MAD, 64 runs (165 atoms): 1,990 to 5,839 s each on 4 vCPUs (AMD EPYC, Intel Xeon).", "r²SCAN relaxation in our DFT code, 128 runs (165 atoms): 114 to 1,464 s each on 16 vCPUs (AMD EPYC, Intel Xeon).", "HSE06 single point in our DFT code, 4 runs (165 atoms): 517 to 882 s each on 16 vCPUs (AMD EPYC)."]}